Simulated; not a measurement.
{"formula": "Mg2Fe3As", "space_group": "R-3m", "property": "relaxed structure and formation energy", "method": {"name": "r²SCAN", "program": "dft", "known_error": "On magnetic metals in our tests, it missed measured formation enthalpies by 0.08 eV per atom and volumes by 2% on average. Its competing phases and elements may have used any of our builds. Put on one zero, their energies agreed within 0.13 meV per atom in nine of ten, but about one magnetic run in fifty ended in another state."}, "notes": ["A learned potential took the relaxation's first steps, and DFT finished it. No distortion of lower symmetry was looked for, except any that an order of spins or orbitals brings, so the crystal may be unstable against one.", "The hull is built from a list of measured and predicted phases of these elements, in the same method. Most of those were relaxed by a learned potential and then loosely by DFT, which in a few left the potential's cell as it was.", "In our tests the cohesive energies of 22 transition metals missed by 0.4 eV per atom on average, and a compound carries its elements' errors in proportion.", "The states at the Fermi level are averaged over about 0.1 eV.", "Our list of phases has no other structure of this formula, so none was compared.", "r²SCAN puts the magnetic metals Cr, Fe and Co too low in energy beside many of their compounds, so one that has been made can seem unstable, most of all where that element is among its competing phases. In our tests, the formation energies of CoSb, Co₂P, Zr₂Co, HfCo₂, FeGe, FeSi and Cr₃Si lay about 0.1 to 0.2 eV per atom above measured ones, but those of Pt's alloys with Cr or Fe (CrPt₃, FePt, FePt₃ and Fe₃Pt) lay about as far below.", "r²SCAN can give a metal moments that are too large, or that the real one lacks, and can choose the wrong order."], "values": {"formation_energy_eV_per_atom": -0.059, "energy_above_hull_meV_per_atom": 272, "cohesive_energy_eV_per_atom": 3.44, "band_gap_eV": 0.0, "states_at_fermi_level_per_eV_per_atom": 0.79, "unenhanced_sommerfeld_coefficient_mJ_per_K2_per_mol_of_atoms": 1.87, "density_g_per_cm3": 5.54, "volume_Å3_per_atom": 14.54, "magnetic_order": "antiferromagnetic", "kind_of_order_is_decided_in_this_method": true, "net_moment_μB_per_formula_unit": 0.0, "dimensions_of_bonding": 3, "is_polar": false, "nearest_neighbours_Å": {"Fe–As": 2.45, "Mg–Fe": 2.88}, "neighbours": {"Mg": "9 Fe (3 at 2.88 and 6 at 2.92 Å), 4 Mg (1 at 2.90 and 3 at 3.10 Å) and 3 As at 2.97 Å", "Fe": "2 As at 2.45 Å, 4 Fe at 2.53 Å and 6 Mg (2 at 2.88 and 4 at 2.92 Å)", "As": "6 Fe at 2.45 Å and 6 Mg at 2.97 Å"}, "lowest_mixture_of_other_formulas": [{"formula": "Fe", "share_of_atoms": 0.5}, {"formula": "Mg3As2", "space_group": "Ia-3", "share_of_atoms": 0.417, "formation_energy_eV_per_atom": -0.794, "structure_is_from": "the Materials Project"}, {"formula": "Mg", "share_of_atoms": 0.083}], "energy_above_that_mixture_meV_per_atom": 272}, "structure": {"cell": {"a": 5.059, "c": 11.805}, "sites": [["Mg", "6c", 0, 0, 0.3771], ["Fe", "9d", 0.5, 0, 0.5], ["As", "3a", 0, 0, 0]], "relaxed_in": "r²SCAN", "before_relaxation": {"source": "a calculated one from the Alexandria database", "space_group": "R-3m", "cell": {"a": 5.014, "c": 11.74}, "sites": [["Mg", "6c", 0, 0, 0.3771], ["Fe", "9d", 0.5, 0, 0.5], ["As", "3a", 0, 0, 0]]}}, "notes_on_the_results": {"notes": ["Through its 3 As, Mg shares edges with 3 Mg, and corners with 9 Mg (Mg–As–Mg 117 to 180°). That count leaves out Fe.", "The formation energy is relative to hcp Mg, ferromagnetic bcc Fe and black As (not its usual form)."]}, "run_times": {"relaxation_and_ground_state": ["The learned potential PET-OMat, first guess at the structure, which DFT may not use (6 atoms): 10 s on 4 vCPUs (AMD EPYC).", "r²SCAN single point, 9 runs: from 6 s (6 atoms, 7×7×7 k-mesh, light settings) to 26 s (6 atoms, 10×10×10 k-mesh, spin-polarised) on 4 vCPUs (Intel Xeon), summing to 2.1 min.", "r²SCAN single point, 6 runs (12 atoms, spin-polarised): from 8 s (500 k-points) to 32 s (256 k-points, light settings) on 16 vCPUs (Intel Xeon), summing to 95 s.", "r²SCAN relaxation, 4 runs (spin-polarised): from 13 s (6 atoms, 8×8×8 k-mesh, 6 steps) to 36 s (12 atoms, 256 k-points, 5 steps) on 16 vCPUs (Intel Xeon), summing to 94 s.", "r²SCAN single point with band energies (12 atoms, 500 k-points, bands at 150 k-points, spin-polarised): 38 s on 16 vCPUs (Intel Xeon).", "Together these used 70 vCPU-minutes."]}}